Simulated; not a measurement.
{"formula": "Fe2O(SO4)2", "space_group": "C2/m", "property": "phonon spectrum", "method": {"name": "harmonic phonons by finite displacements in r²SCAN+U", "program": "Our DFT code for the forces and phonopy 4.13 for the interpolation, with our own scripts for the force constants and sums", "known_error": "In our tests of r²SCAN, 11 of 136 crystals with a measured structure had an imaginary mode, and in 7 crystals whose lowest mode was at 20i to 73i cm⁻¹, VASP's lay within 9 cm⁻¹ of it."}, "notes": ["Its magnetic state has less symmetry than its space group, as has any distortion that comes with it, which can split modes, and where it makes two kinds of one named point, the softer is listed.", "The LO–TO splitting is from Born charges and ε∞ found by perturbation theory in our DFT code with PBEsol+U, on the crystal as relaxed in PBEsol+U, with a U of 3.5 eV on Fe, so the longitudinal modes and the highest frequency are less sure than the rest.", "The optical frequencies at Γ are without the shift of the longitudinal modes.", "The zone's boundary is listed only where a wave doubles the cell.", "A negative frequency is an imaginary one.", "Wavevectors q are in the reciprocal axes of the conventional cell.", "The remaining notes are on the crystal's structure and ground state.", "In our tests on oxides, the gap in r²SCAN with a U missed measured ones by 0.5 eV on average, and was about as often too wide as too narrow.", "r²SCAN+U can choose the wrong magnetic order, or give one to a crystal that really has none."], "caution": "Some of these results are doubtful; see the notes after them.", "values": {"has_imaginary_modes": true, "most_imaginary_frequency_cm-1": -18, "most_imaginary_at": "q = (1/2, 0, −1/2)", "highest_frequency_cm-1": 1271, "optical_frequencies_at_gamma_cm-1": [13, 70, 81, 103, 108, 111, 114, 119, 129, 136, 147, 160, 168, 170, 177, 189, 191, 197, 200, 205, 226, 230, 239, 247, 259, 278, 305, 307, 318, 320, 320, 326, 327, 331, 346, 391, 415, 416, 420, 420, 456, 480, 489, 490, 515, 571, 578, 579, 588, 613, 617, 621, 622, 627, 642, 649, 649, 663, 756, 973, 999, 1034, 1036, 1080, 1084, 1091, 1102, 1113, 1117, 1134, 1135, 1140, 1159, 1170, 1208], "highest_longitudinal_frequency_at_gamma_cm-1": 1267, "frequencies_at_zone_boundary_cm-1": {"q = (0, 0, 1/2)": [-15, 52, 58, 69, 72, 74, 90, 91, 105, 112, 130, 133, 134, 145, 165, 173, 179, 180, 185, 192, 198, 201, 205, 214, 234, 239, 253, 255, 276, 306, 313, 316, 316, 322, 331, 331, 341, 355, 398, 398, 420, 421, 425, 465, 478, 487, 507, 511, 569, 577, 581, 588, 610, 616, 624, 627, 631, 642, 646, 648, 701, 760, 992, 1000, 1034, 1036, 1085, 1089, 1097, 1110, 1112, 1116, 1134, 1140, 1143, 1155, 1200, 1244], "q = (1, 0, 0)": [24, 53, 72, 75, 89, 92, 105, 108, 112, 116, 117, 125, 133, 141, 146, 158, 174, 176, 181, 186, 198, 214, 214, 218, 223, 239, 244, 249, 277, 307, 312, 314, 314, 323, 327, 338, 339, 355, 391, 408, 414, 414, 431, 476, 485, 495, 503, 515, 567, 576, 581, 591, 612, 614, 624, 628, 634, 639, 642, 653, 691, 758, 986, 986, 1028, 1046, 1078, 1078, 1097, 1110, 1118, 1119, 1131, 1137, 1146, 1170, 1182, 1260], "q = (1, 0, 1/2)": [46, 55, 64, 74, 82, 90, 96, 101, 107, 113, 116, 135, 140, 141, 147, 161, 172, 173, 174, 178, 198, 217, 220, 224, 230, 238, 252, 262, 280, 304, 309, 312, 323, 325, 326, 328, 334, 348, 399, 400, 416, 418, 429, 482, 484, 486, 505, 523, 569, 574, 582, 590, 613, 613, 622, 629, 633, 642, 649, 650, 671, 758, 988, 989, 1027, 1048, 1074, 1087, 1092, 1109, 1119, 1130, 1132, 1143, 1143, 1164, 1191, 1243], "q = (1/2, 1/2, 0)": [50, 71, 86, 98, 106, 122, 123, 126, 132, 133, 134, 147, 152, 161, 165, 169, 182, 186, 198, 206, 215, 218, 226, 227, 237, 241, 246, 248, 280, 284, 286, 290, 301, 310, 331, 335, 348, 351, 402, 406, 409, 417, 425, 468, 486, 493, 495, 511, 569, 570, 575, 576, 617, 621, 628, 633, 635, 647, 651, 652, 666, 751, 976, 990, 1029, 1041, 1077, 1080, 1080, 1085, 1118, 1119, 1135, 1142, 1164, 1204, 1210, 1256], "q = (1/2, 1/2, 1/2)": [67, 70, 75, 85, 107, 117, 125, 127, 128, 136, 141, 151, 152, 162, 163, 169, 176, 180, 199, 207, 216, 218, 222, 229, 235, 242, 249, 252, 276, 281, 286, 295, 306, 307, 328, 332, 351, 352, 402, 405, 413, 414, 425, 472, 486, 493, 497, 510, 569, 570, 576, 577, 619, 619, 627, 629, 636, 646, 649, 655, 666, 750, 984, 986, 1029, 1041, 1074, 1079, 1080, 1088, 1118, 1125, 1133, 1134, 1168, 1194, 1205, 1271]}, "dispersion_cm-1": {"(ζ, 0, 0)": {"ζ = 0": [0, 0, 0, 13, 70, 81, 103, 109, 114, 116, 119, 133, 136, 147, 160, 170, 170, 177, 189, 191, 200, 205, 214, 226, 230, 239, 255, 259, 278, 305, 307, 318, 320, 320, 326, 331, 344, 346, 391, 415, 416, 420, 420, 461, 480, 489, 495, 516, 571, 578, 579, 589, 614, 617, 621, 624, 633, 642, 649, 649, 695, 756, 973, 999, 1034, 1039, 1083, 1084, 1091, 1113, 1117, 1128, 1133, 1135, 1140, 1171, 1204, 1223], "ζ = 1/2*": [20, 41, 50, 65, 72, 88, 97, 104, 109, 114, 117, 125, 139, 150, 155, 166, 174, 178, 184, 193, 200, 206, 209, 223, 231, 236, 247, 261, 278, 305, 311, 312, 317, 322, 330, 333, 338, 349, 398, 400, 416, 418, 427, 470, 480, 490, 500, 515, 568, 576, 582, 589, 614, 615, 623, 625, 635, 641, 646, 650, 692, 759, 979, 994, 1029, 1045, 1080, 1085, 1092, 1110, 1116, 1128, 1132, 1137, 1143, 1168, 1194, 1240], "ζ = 1": [24, 53, 72, 75, 89, 92, 105, 108, 112, 116, 117, 125, 133, 141, 146, 158, 174, 176, 181, 186, 198, 214, 214, 218, 223, 239, 244, 249, 277, 307, 312, 314, 314, 323, 327, 338, 339, 355, 391, 408, 414, 414, 431, 476, 485, 495, 503, 515, 567, 576, 581, 591, 612, 614, 624, 628, 634, 639, 642, 653, 691, 758, 986, 986, 1028, 1046, 1078, 1078, 1097, 1110, 1118, 1119, 1131, 1137, 1146, 1170, 1182, 1260]}, "(0, ζ, 0)": {"ζ = 0": [0, 0, 0, 14, 70, 81, 103, 109, 111, 114, 119, 129, 136, 147, 160, 168, 170, 178, 189, 191, 197, 201, 222, 226, 230, 239, 247, 259, 278, 306, 307, 318, 320, 326, 327, 331, 346, 391, 411, 415, 420, 420, 427, 456, 480, 489, 490, 515, 571, 578, 579, 589, 613, 617, 621, 622, 627, 642, 649, 649, 663, 756, 973, 999, 1034, 1036, 1080, 1084, 1091, 1102, 1113, 1126, 1133, 1135, 1159, 1171, 1208, 1267], "ζ = 1/2*": [65, 74, 75, 97, 106, 119, 123, 125, 129, 132, 140, 146, 153, 161, 161, 173, 176, 185, 206, 207, 212, 214, 223, 231, 236, 240, 243, 246, 274, 289, 290, 295, 298, 323, 327, 335, 338, 359, 403, 404, 411, 414, 427, 469, 485, 492, 495, 510, 568, 570, 574, 580, 615, 621, 629, 630, 636, 646, 650, 654, 665, 750, 976, 990, 1028, 1042, 1074, 1078, 1082, 1088, 1118, 1123, 1133, 1135, 1169, 1193, 1213, 1267], "ζ = 1": [24, 53, 72, 75, 89, 92, 105, 108, 112, 116, 117, 125, 133, 141, 146, 158, 174, 176, 181, 186, 198, 214, 214, 218, 223, 239, 244, 249, 277, 307, 312, 314, 314, 323, 327, 338, 339, 355, 391, 408, 414, 414, 431, 476, 485, 495, 503, 515, 567, 576, 581, 591, 612, 614, 624, 628, 634, 639, 642, 653, 691, 758, 986, 986, 1028, 1046, 1078, 1078, 1097, 1110, 1118, 1119, 1131, 1137, 1146, 1170, 1182, 1260]}, "(0, 0, ζ)": {"ζ = 0": [0, 0, 0, 13, 70, 81, 103, 109, 113, 114, 119, 136, 136, 147, 160, 170, 171, 177, 189, 191, 200, 205, 207, 226, 230, 241, 250, 259, 278, 305, 318, 318, 320, 320, 326, 331, 336, 346, 391, 415, 416, 420, 420, 468, 480, 489, 497, 515, 571, 578, 579, 589, 614, 617, 621, 625, 629, 642, 649, 649, 697, 756, 992, 999, 1034, 1036, 1084, 1091, 1092, 1113, 1113, 1117, 1133, 1135, 1140, 1171, 1186, 1246], "ζ = 1/4*": [-7, 33, 35, 40, 70, 84, 98, 103, 109, 110, 122, 134, 139, 147, 161, 173, 175, 181, 185, 191, 200, 201, 205, 221, 231, 240, 250, 259, 277, 305, 314, 317, 318, 322, 328, 332, 338, 350, 393, 406, 420, 420, 423, 466, 479, 488, 502, 514, 570, 577, 580, 589, 612, 616, 623, 626, 630, 642, 646, 649, 699, 758, 992, 999, 1034, 1036, 1084, 1090, 1095, 1112, 1113, 1116, 1134, 1138, 1140, 1162, 1194, 1245], "ζ = 1/2": [-15, 52, 58, 69, 72, 74, 90, 91, 105, 112, 130, 133, 134, 145, 165, 173, 179, 180, 185, 192, 198, 201, 205, 214, 234, 239, 253, 255, 276, 306, 313, 316, 316, 322, 331, 331, 341, 355, 398, 398, 420, 421, 425, 465, 478, 487, 507, 511, 569, 577, 581, 588, 610, 616, 624, 627, 631, 642, 646, 648, 701, 760, 992, 1000, 1034, 1036, 1085, 1089, 1097, 1110, 1112, 1116, 1134, 1140, 1143, 1155, 1200, 1244]}}, "density_of_states": {"bin_width_cm-1": 100, "percent_of_modes": [7, 19, 13, 11, 10, 7, 12, 1, 0, 3, 7, 9, 2], "percent_imaginary": "<0.1"}, "mean_frequency_cm-1": null, "zero_point_energy_meV_per_atom": null, "vibrational_entropy_J_per_K_mol_atoms": null, "isochoric_heat_capacity_J_per_K_mol_atoms": null}, "structure": {"cell": {"a": 12.9, "b": 6.359, "c": 10.021, "beta": 130.92}, "sites": [["Fe", "4i", 0.0517, 0, 0.4056], ["Fe", "4i", 0.3009, 0, 0.8549], ["S", "4i", 0.1644, 0, 0.0314], ["S", "4i", 0.3922, 0, 0.6267], ["O", "4i", 0.0328, 0, 0.8499], ["O", "4i", 0.124, 0, 0.6474], ["O", "4i", 0.2423, 0, 0.4844], ["O", "4i", 0.2804, 0, 0.0326], ["O", "4i", 0.4271, 0, 0.8023], ["O", "8j", 0.047, 0.3155, 0.3865], ["O", "8j", 0.1745, 0.1864, 0.1262]], "relaxed_in": "r²SCAN+U (U = 2.5 eV on Fe)", "starting_structure": "a calculated one from the Materials Cloud three-dimensional crystals database, as copied in the data set Massive Atomic Diversity"}, "ground_state": {"method": "r²SCAN+U", "program": "our DFT code", "energy_above_hull_meV_per_atom": 5, "magnetic_order": "antiferromagnetic"}, "notes_on_the_results": {"notes": ["The force constants are from frozen waves at 8 distinct wavevectors, on a superlattice that is at least 12 Å across. One more wave was calculated, where the interpolation was imaginary. One further wave was calculated apart, and the interpolation doesn't use it.", "There are imaginary modes at 3 of the 10 wavevectors that were calculated. The lowest calculated mode is 18i cm⁻¹ at q = (1/2, 0, −1/2). It has 79% of its kinetic energy on O and 16% on Fe. O moves furthest. So the crystal would probably distort at 0 K, unless zero-point motion prevents it. Heat can make such a structure stable, which harmonic phonons can't show.", "The sums over the modes don't count as values, since they need every mode to be real. With every imaginary mode taken as a real one of the same size, the sums over the zone give a mean frequency of 494 cm⁻¹, a zero-point energy of 92.0 meV per atom, and at 298 K an entropy of 17.1 and a heat capacity of 16.2 J/(K·mol of atoms). The lowest gap in the spectrum runs from 264 to 274 cm⁻¹.", "The forces are those of its calculated antiferromagnetic order at 0 K.", "The dispersion's lines are in the reciprocal axes of the conventional cell, and run from Γ up to the wave that doubles the primitive cell. A point with * is interpolated, which is least sure for the lowest branches, and can make a real mode imaginary. At ζ = 0 the longitudinal modes have their shift for that direction. The moments make some equivalent directions unlike. Each line is only one of those, and its indices don't say which. Here the interpolation may well make the lowest modes too soft."]}, "run_times": {"this_property": ["Our DFT code, r²SCAN+U single point, 474 runs (spin-polarised): from 67 s (52 atoms, 48 k-points) to 10 min (208 atoms, 12 k-points) on 16 vCPUs (AMD EPYC), summing to 26 h.", "Our DFT code, PBEsol+U single point, 2 runs (52 atoms, spin-polarised): 16 s (18 k-points) and 33 s (72 k-points) on 16 vCPUs (AMD EPYC).", "Our DFT code, PBEsol+U relaxation (52 atoms, 18 k-points, spin-polarised, 8 steps): 31 s on 16 vCPUs (AMD EPYC).", "Our DFT code, PBEsol+U single point with band energies, 3 runs (52 atoms, 72 k-points, spin-polarised): from 53 s (bands at 15 k-points) to 1.7 min (bands at 84 k-points) on 16 vCPUs (AMD EPYC), summing to 3.9 min.", "Our DFT code, PBEsol+U DFPT permittivity and Born charges with their ground state (52 atoms, 30 k-points, 48-point k-mesh for the field's response in a reduced basis, spin-polarised): 13 min on 32 vCPUs (AMD EPYC).", "phonopy, phonon spectrum and thermal properties from given force constants (26 atoms): 15 s on 4 vCPUs (AMD EPYC).", "phonopy, phonon density of states from given force constants (26 atoms): 7 s on 4 vCPUs (AMD EPYC).", "phonopy, phonon dispersion from given force constants (26 atoms): 3 s on 4 vCPUs (AMD EPYC).", "Together these used 419 vCPU-hours."]}}